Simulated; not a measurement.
{"material": "Hf₂Si on AlGaN₂(10-10)", "family": "contacts to nitride semiconductors", "design": {"semiconductor": "AlGaN2", "face": "(10-10)", "contact": "Hf2Si"}, "name": "Hf₂Si on AlGaN₂(10-10)", "semiconductor": "AlGaN2", "semiconductor_face": "(10-10)", "contact": "Hf2Si", "contact_structure": "CuAl₂ type", "contact_space_group": "I4/mcm", "spin": "none, so any magnetic order is left out", "terminating_element": null, "segregated_element": null, "method": "Periodic cells of alternating semiconductor and contact, each with two interfaces and its own orientation of the contact, which takes the strain. The learned potential PET-MAD chose each cell's endings and arrangement. Our DFT code then relaxed all but the semiconductor's middle in r²SCAN (PAW, 480 eV). A barrier joins r²SCAN's Fermi level to the bulk's HSE06 band edges through the electrostatic potential in that middle, with spin–orbit coupling in the valence edge. It is the named face's, and the interface energy is the mean of that face's and the opposite one's. The interface energy is against the bulk semiconductor and the strained contact, whose strain energy is the learned potential's, at the chemical potentials given, which are in the middle of any range that is left free, and against the pure element for any added atoms. That with no reservoir has each cell at the potentials that favour it least, of those that the two crystals allow with the difference between the two mixed elements held as given. A relaxation has settled once its forces are under 0.12 eV/Å and the next step promises under 0.03 eV, or once they are under 0.35 eV/Å and two steps have gained under 0.03 eV.", "check_against_measurements": {"summary": "This method failed its comparison with measurements on such contacts. Against published electron barriers of 13 contacts on GaN and AlN, it was 1.16 eV off (root mean square), though studies of n-type and p-type layers differ by more than that among themselves. Within one study, the difference between two contacts was 1.00 eV off, which is worse than the 0.42 eV of predicting none. AlGaN₂, BN, most compounds and interface energies are unchecked. That comparison came before the search was made to favour stoichiometric faces, and a rerun of most of its cases was still worse than predicting none. The calculated gaps of GaN and AlN are 3.15 and 5.61 eV, against a measured 3.43 (Liu et al., MRS Proceedings) and 6.02 (Physical Review B 82, 075208, 2010). So these values are this method's, and aren't known to be a real contact's.", "properties": {}}, "notes": ["this face is nonpolar, but the ordered crystal's two sides differ, so the barrier is one side's, and is rough, as the potential's slope in the semiconductor's middle is followed in a straight line to the face", "every interface is clean and at 0 K; the search lets the outer 3 to 4 Å of each crystal mix, which for a reactive metal can take up most or all of the contact, as that may be only 11 Å thick", "the search is short and can miss the lowest arrangement, and the barriers have no image lowering or band bending", "the k-mesh is shifted to leave out the zone's centre, so states at a band's very edge aren't sampled; a negative barrier means that the Fermi level lies in the band, and its size is rough", "VASP supplied the band edges' small steps from the k-mesh to the true extrema, and the spin–orbit shift", "the two mixed elements' chemical potentials differ as the energies of formation of AlN and GaN do, or as nearly as the contact allows", "in choosing the cells, any more or less N than a stoichiometric face has was priced at whichever end of the semiconductor's range of chemical potentials favours it least", "AlGaN₂ is an ordered crystal, which stands for the alloy with equal parts"], "caution": "Some of these results are doubtful; see the notes after them.", "electron_barrier_eV": 1.4, "hole_barrier_eV": 2.79, "hse06_band_gap_eV": 4.18, "interface_energy_J_per_m2": -0.03, "interface_energy_with_no_reservoir_J_per_m2": 0.8, "values_are": "means over the cells", "cells_without_a_result": 0, "barrier_standard_error_eV": 0.21, "barrier_standard_error_is": "from these cells' scatter", "chemical_potentials_against_the_elements_eV": {"Al": -2.6, "Ga": -0.65, "N": -0.65, "Hf": -0.59, "Si": -1.18}, "cells": [{"contact_face": "(112)", "contact_strains_percent": [1.8, -4.0], "area_angstrom2": 48.1, "formula": "Al27Ga30Hf24N59Si10", "electron_barrier_eV": 1.35, "hole_barrier_eV": 2.83, "interface_energy_J_per_m2": 0.07, "rough_electron_barrier_at_the_opposite_face_eV": 1.77, "k_mesh": [6, 4, 1], "largest_force_eV_per_angstrom": 0.053, "relaxation_settled": true, "thickest_mixed_layer_angstrom": 2.8, "contact_atoms": 34, "contact_atoms_over_3.6_angstrom_from_the_semiconductors": 13, "structure_from_the_learned_potential": {"lattice_angstrom": [[0.0, 5.098, 0.0], [-9.436, 0.0, 0.0], [1.581, -1.423, 39.547]], "species": ["Hf", "Hf", "Hf", "Si", "Si", "Hf", "N", "Hf", "Ga", "Ga", "Hf", "Hf", "Ga", "N", "N", "N", "Hf", "N", "N", "Al", "Al", "N", "Al", "Ga", "Ga", "N", "N", "N", "Ga", "N", "N", "Al", "Al", "Al", "N", "N", "Ga", "N", "N", "Ga", "Ga", "Al", "N", "Al", "N", "Al", "N", "Ga", "N", "Ga", "N", "Ga", "N", "Al", "N", "Al", "N", "Al", "N", "Ga", "N", "Ga", "N", "Ga", "N", "Al", "N", "Al", "N", "Al", "N", "Ga", "N", "Ga", "N", "Ga", "N", "Al", "N", "Al", "N", "Al", "N", "Ga", "N", "Ga", "N", "Ga", "N", "Al", "N", "Al", "N", "Al", "N", "Ga", "N", "Ga", "N", "Ga", "N", "Al", "Al", "Al", "N", "N", "N", "N", "N", "Ga", "Ga", "N", "Ga", "Al", "Al", "N", "N", "Al", "N", "N", "N", "N", "Ga", "Ga", "Hf", "Hf", "Hf", "Ga", "Si", "Si", "N", "Hf", "Hf", "Hf", "Si", "Si", "Hf", "Hf", "Hf", "Hf", "Si", "Si", "Hf", "Hf", "Hf", "Hf", "Si", "Si", "Hf", "Hf"], "cartesian_positions_angstrom": [[-6.297, 0.804, -17.424], [-3.064, 2.053, -16.755], [-0.093, 2.052, -16.756], [-3.935, 4.597, -16.661], [-8.656, 4.598, -16.663], [-6.299, 3.288, -16.022], [-1.578, 1.747, -15.327], [-1.578, 4.873, -14.781], [-3.928, 3.282, -14.394], [-8.661, 3.281, -14.389], [-7.89, 0.743, -14.278], [-4.692, 0.745, -14.272], [-6.298, 2.91, -13.193], [-0.177, 0.596, -13.149], [-2.967, 0.592, -13.145], [-6.293, 0.801, -13.004], [-1.578, 2.219, -13.007], [-0.126, 3.148, -11.422], [-3.022, 3.146, -11.422], [-0.037, 5.034, -11.359], [-3.108, 5.032, -11.358], [-6.293, 3.281, -11.341], [-6.291, 0.069, -11.263], [-7.943, 2.542, -10.528], [-4.642, 2.541, -10.528], [-7.908, 0.573, -10.454], [-4.674, 0.573, -10.454], [-1.574, 0.574, -10.418], [-1.573, 2.548, -10.269], [-7.879, 3.201, -8.684], [-4.704, 3.2, -8.684], [-7.877, 5.099, -8.63], [-4.704, 5.098, -8.63], [-1.572, 5.11, -8.583], [-1.573, 3.224, -8.527], [-6.291, 0.574, -7.744], [-6.291, 2.546, -7.766], [-3.151, 0.583, -7.706], [-9.431, 0.583, -7.706], [-3.177, 2.543, -7.69], [-9.406, 2.543, -7.69], [-6.29, 0.008, -5.911], [-6.291, 3.205, -5.936], [-3.147, 0.008, -5.887], [-3.152, 3.214, -5.894], [-9.433, 0.008, -5.887], [-9.431, 3.214, -5.894], [-7.864, 2.55, -4.994], [-7.864, 0.584, -4.994], [-4.718, 2.55, -4.994], [-4.718, 0.584, -4.994], [-1.573, 2.55, -4.994], [-1.573, 0.584, -4.994], [-4.718, 0.012, -3.178], [-4.718, 3.217, -3.178], [-1.573, 0.012, -3.178], [-1.573, 3.217, -3.178], [-7.864, 0.012, -3.178], [-7.864, 3.217, -3.178], [-6.291, 2.55, -2.27], [-6.291, 0.584, -2.27], [-3.145, 2.55, -2.27], [-3.145, 0.584, -2.27], [-9.436, 2.55, -2.27], [-9.436, 0.584, -2.27], [-3.145, 0.012, -0.454], [-3.145, 3.217, -0.454], [-9.436, 0.012, -0.454], [-9.436, 3.217, -0.454], [-6.291, 0.012, -0.454], [-6.291, 3.217, -0.454], [-4.718, 2.55, 0.454], [-4.718, 0.584, 0.454], [-1.573, 2.55, 0.454], [-1.573, 0.584, 0.454], [-7.864, 2.55, 0.454], [-7.864, 0.584, 0.454], [-1.573, 0.012, 2.27], [-1.573, 3.217, 2.27], [-7.864, 0.012, 2.27], [-7.864, 3.217, 2.27], [-4.718, 0.012, 2.27], [-4.718, 3.217, 2.27], [-3.145, 2.55, 3.178], [-3.145, 0.584, 3.178], [-9.436, 2.55, 3.178], [-9.436, 0.584, 3.178], [-6.291, 2.55, 3.178], [-6.291, 0.584, 3.178], [-9.436, 0.012, 4.994], [-9.436, 3.217, 4.994], [-6.291, 0.012, 4.994], [-6.291, 3.217, 4.994], [-3.145, 0.012, 4.994], [-3.145, 3.217, 4.994], [-1.567, 2.551, 5.892], [-1.567, 0.587, 5.91], [-7.869, 2.552, 5.892], [-7.87, 0.587, 5.91], [-4.718, 2.551, 5.884], [-4.718, 0.589, 5.904], [-4.717, 5.112, 7.699], [-1.555, 5.108, 7.707], [-7.879, 5.107, 7.706], [-4.718, 3.218, 7.722], [-1.553, 3.214, 7.736], [-7.883, 3.214, 7.736], [-6.31, 0.586, 8.596], [-3.126, 0.586, 8.596], [-3.137, 2.541, 8.582], [-6.299, 2.541, 8.582], [0.0, 0.58, 8.674], [0.0, 2.545, 8.653], [-6.31, 5.142, 10.392], [-3.124, 5.143, 10.394], [-3.101, 3.244, 10.423], [-6.335, 3.243, 10.423], [-9.434, 5.126, 10.48], [0.0, 3.232, 10.555], [-4.718, 0.627, 11.153], [-7.858, 0.608, 11.377], [-1.576, 0.609, 11.378], [-7.856, 2.588, 11.421], [-1.58, 2.589, 11.421], [-4.718, 2.586, 11.519], [-1.789, 0.389, 13.507], [-7.639, 0.391, 13.507], [-4.715, 4.302, 13.738], [-2.476, 2.925, 13.803], [-6.951, 2.928, 13.802], [0.004, 5.089, 14.406], [-4.714, 1.664, 14.673], [-9.433, 3.05, 15.071], [-3.256, 4.251, 16.128], [-2.35, 1.709, 16.05], [-7.079, 1.71, 16.05], [-6.174, 4.251, 16.129], [-9.432, 0.406, 16.695], [-4.714, 1.824, 17.626], [-8.003, 3.06, 18.271], [-7.088, 0.514, 18.318], [-2.34, 0.512, 18.318], [-1.428, 3.059, 18.271], [-4.715, 4.289, 19.056], [-9.433, 0.611, 19.856], [-3.27, 1.841, 20.581], [-2.345, 4.373, 20.561], [-7.084, 4.372, 20.561], [-6.163, 1.84, 20.581], [-9.434, 3.074, 21.318]]}, "structure_relaxed_in_r2scan": {"lattice_angstrom": [[0.0, 5.098, 0.0], [-9.436, 0.0, 0.0], [1.576, -1.494, 39.561]], "species": ["Hf", "Hf", "Hf", "Si", "Si", "Hf", "N", "Hf", "Ga", "Ga", "Hf", "Hf", "Ga", "N", "N", "N", "Hf", "N", "N", "Al", "Al", "N", "Al", "Ga", "Ga", "N", "N", "N", "Ga", "N", "N", "Al", "Al", "Al", "N", "N", "Ga", "N", "N", "Ga", "Ga", "Al", "N", "Al", "N", "Al", "N", "Ga", "N", "Ga", "N", "Ga", "N", "Al", "N", "Al", "N", "Al", "N", "Ga", "N", "Ga", "N", "Ga", "N", "Al", "N", "Al", "N", "Al", "N", "Ga", "N", "Ga", "N", "Ga", "N", "Al", "N", "Al", "N", "Al", "N", "Ga", "N", "Ga", "N", "Ga", "N", "Al", "N", "Al", "N", "Al", "N", "Ga", "N", "Ga", "N", "Ga", "N", "Al", "Al", "Al", "N", "N", "N", "N", "N", "Ga", "Ga", "N", "Ga", "Al", "Al", "N", "N", "Al", "N", "N", "N", "N", "Ga", "Ga", "Hf", "Hf", "Hf", "Ga", "Si", "Si", "N", "Hf", "Hf", "Hf", "Si", "Si", "Hf", "Hf", "Hf", "Hf", "Si", "Si", "Hf", "Hf", "Hf", "Hf", "Si", "Si", "Hf", "Hf"], "cartesian_positions_angstrom": [[-6.292, 0.787, -17.417], [-3.066, 2.04, -16.744], [-0.082, 2.04, -16.745], [-3.942, 4.59, -16.665], [-8.644, 4.59, -16.665], [-6.293, 3.254, -16.052], [-1.574, 1.672, -15.361], [-1.573, 4.882, -14.697], [-3.968, 3.249, -14.432], [-8.618, 3.249, -14.428], [-7.9, 0.721, -14.253], [-4.683, 0.721, -14.252], [-6.291, 2.947, -13.222], [-0.183, 0.586, -13.133], [-2.962, 0.585, -13.132], [-6.291, 0.81, -12.998], [-1.575, 2.24, -13.03], [-0.134, 3.155, -11.407], [-3.011, 3.154, -11.407], [-0.038, 5.039, -11.353], [-3.107, 5.039, -11.352], [-6.29, 3.29, -11.343], [-6.291, 0.079, -11.266], [-7.94, 2.554, -10.543], [-4.641, 2.554, -10.543], [-7.906, 0.587, -10.443], [-4.676, 0.587, -10.443], [-1.573, 0.579, -10.4], [-1.572, 2.55, -10.268], [-7.878, 3.208, -8.678], [-4.703, 3.208, -8.679], [-7.876, 5.106, -8.634], [-4.706, 5.106, -8.634], [-1.573, 5.113, -8.586], [-1.573, 3.227, -8.514], [-6.291, 0.582, -7.737], [-6.291, 2.552, -7.772], [-3.152, 0.589, -7.7], [-9.43, 0.589, -7.7], [-3.177, 2.547, -7.693], [-9.404, 2.547, -7.693], [-6.291, 0.01, -5.916], [-6.291, 3.207, -5.93], [-3.148, 0.009, -5.893], [-3.152, 3.216, -5.886], [-9.434, 0.009, -5.893], [-9.43, 3.216, -5.886], [-7.864, 2.55, -4.994], [-7.864, 0.584, -4.994], [-4.718, 2.55, -4.994], [-4.718, 0.584, -4.994], [-1.573, 2.55, -4.994], [-1.573, 0.584, -4.994], [-4.718, 0.012, -3.178], [-4.718, 3.217, -3.178], [-1.573, 0.012, -3.178], [-1.573, 3.217, -3.178], [-7.864, 0.012, -3.178], [-7.864, 3.217, -3.178], [-6.291, 2.55, -2.27], [-6.291, 0.584, -2.27], [-3.145, 2.55, -2.27], [-3.145, 0.584, -2.27], [-9.436, 2.55, -2.27], [-9.436, 0.584, -2.27], [-3.145, 0.012, -0.454], [-3.145, 3.217, -0.454], [-9.436, 0.012, -0.454], [-9.436, 3.217, -0.454], [-6.291, 0.012, -0.454], [-6.291, 3.217, -0.454], [-4.718, 2.55, 0.454], [-4.718, 0.584, 0.454], [-1.573, 2.55, 0.454], [-1.573, 0.584, 0.454], [-7.864, 2.55, 0.454], [-7.864, 0.584, 0.454], [-1.573, 0.012, 2.27], [-1.573, 3.217, 2.27], [-7.864, 0.012, 2.27], [-7.864, 3.217, 2.27], [-4.718, 0.012, 2.27], [-4.718, 3.217, 2.27], [-3.145, 2.55, 3.178], [-3.145, 0.584, 3.178], [-9.436, 2.55, 3.178], [-9.436, 0.584, 3.178], [-6.291, 2.55, 3.178], [-6.291, 0.584, 3.178], [-9.436, 0.012, 4.994], [-9.436, 3.217, 4.994], [-6.291, 0.012, 4.994], [-6.291, 3.217, 4.994], [-3.145, 0.012, 4.994], [-3.145, 3.217, 4.994], [-1.566, 2.551, 5.904], [-1.566, 0.589, 5.898], [-7.87, 2.551, 5.904], [-7.871, 0.589, 5.898], [-4.718, 2.552, 5.895], [-4.718, 0.592, 5.893], [-4.718, 5.121, 7.707], [-1.552, 5.112, 7.709], [-7.884, 5.112, 7.709], [-4.718, 3.223, 7.716], [-1.547, 3.217, 7.73], [-7.889, 3.217, 7.729], [-6.317, 0.598, 8.57], [-3.119, 0.598, 8.57], [-3.135, 2.549, 8.597], [-6.301, 2.549, 8.596], [0.0, 0.588, 8.664], [0.0, 2.552, 8.686], [-6.315, 5.155, 10.39], [-3.121, 5.155, 10.391], [-3.1, 3.258, 10.404], [-6.336, 3.258, 10.404], [-9.436, 5.132, 10.5], [0.0, 3.231, 10.562], [-4.718, 0.696, 11.064], [-7.856, 0.609, 11.365], [-1.58, 0.609, 11.365], [-7.847, 2.587, 11.461], [-1.588, 2.587, 11.46], [-4.718, 2.612, 11.514], [-1.777, 0.374, 13.53], [-7.656, 0.374, 13.53], [-4.716, 4.275, 13.788], [-2.542, 2.922, 13.788], [-6.891, 2.922, 13.788], [0.002, 4.986, 14.364], [-4.716, 1.625, 14.704], [-9.435, 3.006, 15.097], [-3.252, 4.221, 16.148], [-2.336, 1.667, 16.069], [-7.097, 1.667, 16.069], [-6.181, 4.221, 16.148], [-9.434, 0.334, 16.701], [-4.716, 1.758, 17.641], [-8.002, 3.022, 18.304], [-7.099, 0.475, 18.328], [-2.333, 0.475, 18.328], [-1.43, 3.022, 18.304], [-4.716, 4.249, 19.088], [-9.434, 0.535, 19.879], [-3.254, 1.782, 20.608], [-2.351, 4.322, 20.579], [-7.082, 4.322, 20.579], [-6.178, 1.782, 20.608], [-9.434, 3.0, 21.3]]}}, {"contact_face": "(110)", "contact_strains_percent": [1.8, -1.4], "area_angstrom2": 48.1, "formula": "Al24Ga25Hf29N54Si12", "electron_barrier_eV": 1.79, "hole_barrier_eV": 2.4, "interface_energy_J_per_m2": -0.05, "rough_electron_barrier_at_the_opposite_face_eV": 1.04, "k_mesh": [6, 4, 1], "largest_force_eV_per_angstrom": 0.076, "relaxation_settled": true, "thickest_mixed_layer_angstrom": 1.2, "contact_atoms": 41, "contact_atoms_over_3.6_angstrom_from_the_semiconductors": 22, "structure_from_the_learned_potential": {"lattice_angstrom": [[0.0, 5.098, 0.0], [-9.436, 0.0, 0.0], [-1.682, -2.447, 39.187]], "species": ["Hf", "Hf", "Si", "Si", "Si", "Si", "Hf", "Hf", "N", "Hf", "Hf", "N", "Hf", "Hf", "N", "N", "Ga", "N", "N", "Al", "Al", "N", "Al", "N", "N", "N", "N", "Ga", "Ga", "Ga", "Al", "N", "Al", "N", "Al", "N", "Ga", "N", "Ga", "N", "Ga", "N", "Al", "N", "Al", "N", "Al", "N", "Ga", "N", "Ga", "N", "Ga", "N", "Al", "N", "Al", "N", "Al", "N", "Ga", "N", "Ga", "N", "Ga", "N", "Al", "N", "Al", "N", "Al", "N", "Ga", "N", "Ga", "N", "Ga", "N", "Al", "N", "Al", "N", "Al", "N", "Ga", "N", "Ga", "N", "Ga", "N", "Al", "Al", "Al", "N", "N", "N", "N", "N", "Ga", "Ga", "N", "Ga", "Al", "Al", "N", "N", "Al", "N", "N", "Ga", "Ga", "N", "N", "Ga", "Hf", "N", "Hf", "Hf", "Hf", "Hf", "Hf", "Hf", "Si", "Si", "Si", "Si", "Hf", "Hf", "Hf", "Hf", "Hf", "Hf", "Hf", "Hf", "Si", "Si", "Si", "Si", "Hf", "Hf", "Hf", "Hf", "Hf", "Hf"], "cartesian_positions_angstrom": [[-4.71, 0.259, -14.562], [-9.436, 2.811, -14.401], [-2.333, 4.107, -13.9], [-2.311, 1.493, -13.801], [-7.104, 1.535, -13.744], [-7.084, 4.074, -13.738], [-4.73, 2.82, -13.02], [-9.414, 0.171, -12.352], [-0.02, 3.17, -11.886], [-6.165, 0.265, -11.592], [-3.208, 0.106, -11.59], [-3.383, 3.083, -11.314], [-7.734, 2.729, -10.902], [-1.554, 2.61, -10.646], [-7.96, 0.625, -10.572], [-1.479, 0.524, -10.526], [-4.942, 2.588, -10.278], [-4.681, 0.567, -10.222], [-7.867, 3.219, -8.816], [-7.886, 5.138, -8.709], [-1.545, 5.115, -8.632], [-1.562, 3.217, -8.662], [-4.71, 5.085, -8.48], [-4.726, 3.205, -8.509], [-9.421, 0.59, -7.752], [-6.339, 0.578, -7.719], [-3.101, 0.574, -7.691], [-9.402, 2.554, -7.755], [-6.347, 2.542, -7.7], [-3.125, 2.527, -7.682], [-6.307, 0.009, -5.882], [-6.306, 3.214, -5.915], [-3.132, 0.003, -5.866], [-3.14, 3.212, -5.902], [-9.43, 0.013, -5.903], [-9.429, 3.211, -5.951], [-7.864, 2.55, -4.994], [-7.864, 0.584, -4.994], [-4.718, 2.55, -4.994], [-4.718, 0.584, -4.994], [-1.573, 2.55, -4.994], [-1.573, 0.584, -4.994], [-4.718, 0.012, -3.178], [-4.718, 3.217, -3.178], [-1.573, 0.012, -3.178], [-1.573, 3.217, -3.178], [-7.864, 0.012, -3.178], [-7.864, 3.217, -3.178], [-6.291, 2.55, -2.27], [-6.291, 0.584, -2.27], [-3.145, 2.55, -2.27], [-3.145, 0.584, -2.27], [-9.436, 2.55, -2.27], [-9.436, 0.584, -2.27], [-3.145, 0.012, -0.454], [-3.145, 3.217, -0.454], [-9.436, 0.012, -0.454], [-9.436, 3.217, -0.454], [-6.291, 0.012, -0.454], [-6.291, 3.217, -0.454], [-4.718, 2.55, 0.454], [-4.718, 0.584, 0.454], [-1.573, 2.55, 0.454], [-1.573, 0.584, 0.454], [-7.864, 2.55, 0.454], [-7.864, 0.584, 0.454], [-1.573, 0.012, 2.27], [-1.573, 3.217, 2.27], [-7.864, 0.012, 2.27], [-7.864, 3.217, 2.27], [-4.718, 0.012, 2.27], [-4.718, 3.217, 2.27], [-3.145, 2.55, 3.178], [-3.145, 0.584, 3.178], [-9.436, 2.55, 3.178], [-9.436, 0.584, 3.178], [-6.291, 2.55, 3.178], [-6.291, 0.584, 3.178], [-9.436, 0.012, 4.994], [-9.436, 3.217, 4.994], [-6.291, 0.012, 4.994], [-6.291, 3.217, 4.994], [-3.145, 0.012, 4.994], [-3.145, 3.217, 4.994], [-1.573, 2.555, 5.9], [-1.573, 0.59, 5.902], [-7.858, 2.552, 5.901], [-7.855, 0.588, 5.902], [-4.722, 2.552, 5.897], [-4.728, 0.588, 5.899], [-4.747, 5.108, 7.694], [-7.836, 5.108, 7.698], [-1.573, 5.118, 7.704], [-4.735, 3.216, 7.727], [-7.84, 3.214, 7.736], [-1.572, 3.22, 7.739], [-3.186, 0.595, 8.563], [-9.399, 0.598, 8.572], [-3.16, 2.55, 8.614], [-9.423, 2.556, 8.613], [-6.294, 0.579, 8.68], [-6.279, 2.549, 8.667], [-3.23, 5.123, 10.335], [-9.373, 5.134, 10.346], [-3.195, 3.243, 10.442], [-9.387, 3.25, 10.454], [-6.291, 5.11, 10.495], [-6.266, 3.215, 10.522], [-1.585, 0.676, 10.974], [-1.585, 2.695, 11.36], [-7.837, 2.595, 11.412], [-4.73, 0.582, 11.41], [-7.872, 0.614, 11.432], [-4.702, 2.613, 11.537], [-1.635, 0.368, 12.918], [-7.769, 3.172, 13.298], [-4.681, 0.408, 13.544], [-7.958, 0.278, 13.573], [-0.243, 2.901, 14.091], [-3.069, 2.917, 14.058], [-6.414, 2.895, 14.961], [-1.664, 0.343, 15.579], [-4.105, 1.626, 16.173], [-8.7, 4.171, 16.261], [-4.11, 4.178, 16.172], [-8.685, 1.616, 16.229], [-6.396, 0.338, 16.975], [-1.685, 2.896, 17.096], [-4.944, 2.899, 18.507], [-0.199, 0.351, 18.517], [-3.17, 0.35, 18.493], [-7.845, 2.891, 18.543], [-1.681, 2.898, 19.999], [-6.401, 0.35, 19.96], [-4.038, 4.178, 20.812], [-8.76, 1.619, 20.841], [-4.039, 1.619, 20.819], [-8.761, 4.175, 20.84], [-6.401, 2.9, 21.672], [-1.677, 0.35, 21.729], [-4.932, 0.336, 23.129], [-0.219, 2.896, 23.165], [-3.12, 2.912, 23.106], [-7.885, 0.35, 23.162]]}, "structure_relaxed_in_r2scan": {"lattice_angstrom": [[0.0, 5.098, 0.0], [-9.436, 0.0, 0.0], [-1.715, -2.405, 39.184]], "species": ["Hf", "Hf", "Si", "Si", "Si", "Si", "Hf", "Hf", "N", "Hf", "Hf", "N", "Hf", "Hf", "N", "N", "Ga", "N", "N", "Al", "Al", "N", "Al", "N", "N", "N", "N", "Ga", "Ga", "Ga", "Al", "N", "Al", "N", "Al", "N", "Ga", "N", "Ga", "N", "Ga", "N", "Al", "N", "Al", "N", "Al", "N", "Ga", "N", "Ga", "N", "Ga", "N", "Al", "N", "Al", "N", "Al", "N", "Ga", "N", "Ga", "N", "Ga", "N", "Al", "N", "Al", "N", "Al", "N", "Ga", "N", "Ga", "N", "Ga", "N", "Al", "N", "Al", "N", "Al", "N", "Ga", "N", "Ga", "N", "Ga", "N", "Al", "Al", "Al", "N", "N", "N", "N", "N", "Ga", "Ga", "N", "Ga", "Al", "Al", "N", "N", "Al", "N", "N", "Ga", "Ga", "N", "N", "Ga", "Hf", "N", "Hf", "Hf", "Hf", "Hf", "Hf", "Hf", "Si", "Si", "Si", "Si", "Hf", "Hf", "Hf", "Hf", "Hf", "Hf", "Hf", "Hf", "Si", "Si", "Si", "Si", "Hf", "Hf", "Hf", "Hf", "Hf", "Hf"], "cartesian_positions_angstrom": [[-4.701, 0.256, -14.56], [-9.425, 2.818, -14.434], [-2.312, 4.128, -13.917], [-2.294, 1.505, -13.82], [-7.085, 1.547, -13.751], [-7.058, 4.081, -13.732], [-4.699, 2.82, -13.033], [-9.406, 0.161, -12.339], [0.014, 3.164, -11.917], [-6.162, 0.286, -11.582], [-3.198, 0.14, -11.609], [-3.393, 3.089, -11.299], [-7.721, 2.755, -10.889], [-1.548, 2.639, -10.681], [-7.969, 0.637, -10.552], [-1.473, 0.556, -10.505], [-4.962, 2.59, -10.291], [-4.674, 0.569, -10.213], [-7.865, 3.23, -8.782], [-7.886, 5.15, -8.718], [-1.548, 5.124, -8.653], [-1.561, 3.219, -8.667], [-4.715, 5.084, -8.491], [-4.727, 3.206, -8.494], [-9.425, 0.599, -7.738], [-6.34, 0.59, -7.703], [-3.1, 0.58, -7.683], [-9.406, 2.56, -7.766], [-6.346, 2.549, -7.706], [-3.124, 2.534, -7.7], [-6.308, 0.012, -5.894], [-6.306, 3.216, -5.897], [-3.131, 0.005, -5.881], [-3.138, 3.211, -5.892], [-9.432, 0.016, -5.916], [-9.43, 3.212, -5.937], [-7.864, 2.55, -4.994], [-7.864, 0.584, -4.994], [-4.718, 2.55, -4.994], [-4.718, 0.584, -4.994], [-1.573, 2.55, -4.994], [-1.573, 0.584, -4.994], [-4.718, 0.012, -3.178], [-4.718, 3.217, -3.178], [-1.573, 0.012, -3.178], [-1.573, 3.217, -3.178], [-7.864, 0.012, -3.178], [-7.864, 3.217, -3.178], [-6.291, 2.55, -2.27], [-6.291, 0.584, -2.27], [-3.145, 2.55, -2.27], [-3.145, 0.584, -2.27], [-9.436, 2.55, -2.27], [-9.436, 0.584, -2.27], [-3.145, 0.012, -0.454], [-3.145, 3.217, -0.454], [-9.436, 0.012, -0.454], [-9.436, 3.217, -0.454], [-6.291, 0.012, -0.454], [-6.291, 3.217, -0.454], [-4.718, 2.55, 0.454], [-4.718, 0.584, 0.454], [-1.573, 2.55, 0.454], [-1.573, 0.584, 0.454], [-7.864, 2.55, 0.454], [-7.864, 0.584, 0.454], [-1.573, 0.012, 2.27], [-1.573, 3.217, 2.27], [-7.864, 0.012, 2.27], [-7.864, 3.217, 2.27], [-4.718, 0.012, 2.27], [-4.718, 3.217, 2.27], [-3.145, 2.55, 3.178], [-3.145, 0.584, 3.178], [-9.436, 2.55, 3.178], [-9.436, 0.584, 3.178], [-6.291, 2.55, 3.178], [-6.291, 0.584, 3.178], [-9.436, 0.012, 4.994], [-9.436, 3.217, 4.994], [-6.291, 0.012, 4.994], [-6.291, 3.217, 4.994], [-3.145, 0.012, 4.994], [-3.145, 3.217, 4.994], [-1.572, 2.554, 5.908], [-1.572, 0.591, 5.892], [-7.858, 2.553, 5.913], [-7.856, 0.59, 5.892], [-4.723, 2.551, 5.904], [-4.727, 0.589, 5.887], [-4.747, 5.113, 7.697], [-7.839, 5.112, 7.704], [-1.572, 5.122, 7.71], [-4.736, 3.222, 7.714], [-7.84, 3.217, 7.732], [-1.572, 3.224, 7.727], [-3.182, 0.604, 8.55], [-9.402, 0.605, 8.568], [-3.162, 2.557, 8.62], [-9.427, 2.561, 8.628], [-6.294, 0.588, 8.662], [-6.274, 2.555, 8.681], [-3.233, 5.137, 10.34], [-9.374, 5.139, 10.366], [-3.193, 3.259, 10.414], [-9.393, 3.257, 10.442], [-6.291, 5.111, 10.498], [-6.256, 3.221, 10.514], [-1.587, 0.697, 10.976], [-1.595, 2.729, 11.386], [-7.837, 2.593, 11.4], [-4.731, 0.601, 11.388], [-7.865, 0.61, 11.411], [-4.687, 2.635, 11.567], [-1.666, 0.42, 12.917], [-7.778, 3.046, 13.295], [-4.715, 0.433, 13.5], [-7.946, 0.376, 13.56], [-0.253, 2.953, 14.07], [-3.076, 2.957, 14.033], [-6.452, 2.947, 14.963], [-1.689, 0.401, 15.553], [-4.12, 1.672, 16.142], [-8.724, 4.23, 16.229], [-4.123, 4.235, 16.142], [-8.723, 1.67, 16.218], [-6.415, 0.402, 16.967], [-1.722, 2.95, 17.084], [-4.98, 2.952, 18.473], [-0.228, 0.404, 18.509], [-3.187, 0.402, 18.479], [-7.877, 2.95, 18.534], [-1.702, 2.951, 19.982], [-6.429, 0.402, 19.955], [-4.068, 4.231, 20.783], [-8.786, 1.674, 20.834], [-4.068, 1.676, 20.787], [-8.789, 4.23, 20.836], [-6.424, 2.958, 21.653], [-1.71, 0.401, 21.716], [-4.963, 0.394, 23.09], [-0.255, 2.941, 23.156], [-3.156, 2.967, 23.076], [-7.906, 0.411, 23.142]]}}, {"contact_face": "(110)", "contact_strains_percent": [4.7, -4.2], "area_angstrom2": 48.1, "formula": "Al26Ga27Hf27N58Si12", "electron_barrier_eV": 1.05, "hole_barrier_eV": 3.14, "interface_energy_J_per_m2": -0.1, "rough_electron_barrier_at_the_opposite_face_eV": 1.39, "k_mesh": [6, 4, 1], "largest_force_eV_per_angstrom": 0.043, "relaxation_settled": true, "thickest_mixed_layer_angstrom": 1.0, "contact_atoms": 39, "contact_atoms_over_3.6_angstrom_from_the_semiconductors": 23, "structure_from_the_learned_potential": {"lattice_angstrom": [[0.0, 5.098, 0.0], [-9.436, 0.0, 0.0], [3.683, 1.366, 40.357]], "species": ["Hf", "Hf", "Si", "Si", "Si", "Si", "Hf", "Hf", "N", "Hf", "Hf", "Hf", "Ga", "N", "N", "Ga", "N", "N", "N", "Al", "Al", "N", "Al", "Ga", "N", "N", "N", "Ga", "Ga", "N", "Al", "N", "N", "Al", "Al", "N", "N", "N", "Ga", "Ga", "Ga", "Al", "N", "Al", "N", "Al", "N", "Ga", "N", "Ga", "N", "Ga", "N", "Al", "N", "Al", "N", "Al", "N", "Ga", "N", "Ga", "N", "Ga", "N", "Al", "N", "Al", "N", "Al", "N", "Ga", "N", "Ga", "N", "Ga", "N", "Al", "N", "Al", "N", "Al", "N", "Ga", "N", "Ga", "N", "Ga", "N", "Al", "N", "Al", "N", "Al", "N", "Ga", "N", "Ga", "N", "Ga", "N", "Al", "Al", "Al", "N", "N", "N", "N", "N", "Ga", "Ga", "N", "Ga", "Al", "N", "Al", "Hf", "N", "N", "N", "Ga", "N", "N", "Hf", "Hf", "Hf", "Hf", "Hf", "Si", "Si", "Si", "Si", "Hf", "Hf", "Hf", "Hf", "Hf", "Hf", "Hf", "Hf", "Si", "Si", "Si", "Si", "Hf", "Hf", "Hf", "Hf", "Hf", "Hf"], "cartesian_positions_angstrom": [[-5.492, 1.439, -17.231], [-0.614, 4.068, -17.185], [-3.111, 0.184, -16.527], [-5.391, 3.989, -16.438], [-0.594, 1.525, -16.32], [-7.737, 2.744, -16.195], [-3.012, 2.737, -15.758], [-7.815, 0.173, -14.86], [-7.643, 3.146, -14.349], [-1.648, 0.108, -14.263], [-4.667, 0.219, -14.214], [-0.048, 2.672, -13.522], [-6.093, 2.602, -13.257], [-9.332, 0.592, -13.218], [-6.38, 0.613, -13.2], [-3.145, 2.671, -13.096], [-3.129, 0.609, -12.924], [-0.009, 3.208, -11.488], [-6.287, 3.214, -11.427], [-6.319, 5.114, -11.374], [-9.408, 5.12, -11.365], [-3.154, 3.212, -11.266], [-3.147, 5.098, -11.188], [-7.864, 2.543, -10.494], [-7.865, 0.581, -10.456], [-4.765, 0.577, -10.413], [-1.525, 0.576, -10.414], [-1.548, 2.534, -10.431], [-4.753, 2.534, -10.413], [-7.866, 3.206, -8.682], [-7.863, 5.102, -8.622], [-1.559, 3.207, -8.637], [-4.731, 3.208, -8.622], [-4.74, 5.099, -8.59], [-1.55, 5.099, -8.59], [-3.145, 0.576, -7.727], [-6.306, 0.581, -7.71], [-9.422, 0.58, -7.71], [-3.144, 2.543, -7.718], [-9.424, 2.542, -7.717], [-6.305, 2.543, -7.714], [-6.294, 0.008, -5.888], [-6.295, 3.211, -5.912], [-3.145, 0.008, -5.894], [-3.145, 3.211, -5.914], [-9.432, 0.007, -5.888], [-9.433, 3.211, -5.914], [-7.864, 2.55, -4.994], [-7.864, 0.584, -4.994], [-4.718, 2.55, -4.994], [-4.718, 0.584, -4.994], [-1.573, 2.55, -4.994], [-1.573, 0.584, -4.994], [-4.718, 0.012, -3.178], [-4.718, 3.217, -3.178], [-1.573, 0.012, -3.178], [-1.573, 3.217, -3.178], [-7.864, 0.012, -3.178], [-7.864, 3.217, -3.178], [-6.291, 2.55, -2.27], [-6.291, 0.584, -2.27], [-3.145, 2.55, -2.27], [-3.145, 0.584, -2.27], [-9.436, 2.55, -2.27], [-9.436, 0.584, -2.27], [-3.145, 0.012, -0.454], [-3.145, 3.217, -0.454], [-9.436, 0.012, -0.454], [-9.436, 3.217, -0.454], [-6.291, 0.012, -0.454], [-6.291, 3.217, -0.454], [-4.718, 2.55, 0.454], [-4.718, 0.584, 0.454], [-1.573, 2.55, 0.454], [-1.573, 0.584, 0.454], [-7.864, 2.55, 0.454], [-7.864, 0.584, 0.454], [-1.573, 0.012, 2.27], [-1.573, 3.217, 2.27], [-7.864, 0.012, 2.27], [-7.864, 3.217, 2.27], [-4.718, 0.012, 2.27], [-4.718, 3.217, 2.27], [-3.145, 2.55, 3.178], [-3.145, 0.584, 3.178], [-9.436, 2.55, 3.178], [-9.436, 0.584, 3.178], [-6.291, 2.55, 3.178], [-6.291, 0.584, 3.178], [-9.436, 0.012, 4.994], [-9.436, 3.217, 4.994], [-6.291, 0.012, 4.994], [-6.291, 3.217, 4.994], [-3.145, 0.012, 4.994], [-3.145, 3.217, 4.994], [-1.576, 2.554, 5.886], [-1.578, 0.591, 5.895], [-7.852, 2.554, 5.893], [-7.849, 0.592, 5.892], [-4.727, 2.558, 5.911], [-4.73, 0.587, 5.926], [-7.816, 5.103, 7.659], [-1.574, 5.111, 7.665], [-4.761, 5.107, 7.709], [-7.816, 3.216, 7.742], [-1.588, 3.22, 7.745], [-4.754, 3.216, 7.786], [-9.396, 0.606, 8.484], [-3.172, 0.604, 8.575], [-9.412, 2.556, 8.587], [-3.164, 2.577, 8.637], [-6.304, 0.579, 8.713], [-6.304, 2.562, 8.766], [-9.318, 5.085, 10.186], [-9.355, 3.227, 10.394], [-6.386, 5.123, 10.523], [-3.223, 0.075, 10.572], [-3.22, 3.078, 10.58], [-6.324, 3.216, 10.668], [-1.375, 0.628, 11.09], [-1.465, 2.64, 11.475], [-7.944, 0.522, 11.502], [-4.971, 0.607, 11.64], [-7.99, 2.786, 12.013], [-4.792, 2.679, 12.048], [-0.356, 0.245, 12.843], [-6.423, 0.313, 13.519], [-1.618, 2.818, 14.191], [-6.412, 2.854, 14.442], [-4.098, 4.096, 14.565], [-8.604, 1.678, 14.695], [-1.908, 0.263, 14.894], [-8.698, 4.191, 15.549], [-4.195, 1.565, 15.566], [-7.165, 1.543, 16.992], [-2.601, 4.001, 17.057], [-0.868, 1.651, 17.045], [-5.668, 4.163, 16.953], [-8.776, 4.153, 18.485], [-4.121, 1.554, 18.468], [-1.757, 0.284, 19.314], [-6.426, 2.869, 19.329], [-8.764, 1.603, 19.368], [-4.108, 4.108, 19.372], [-1.748, 2.833, 20.203], [-6.415, 0.32, 20.247], [-0.18, 0.212, 21.613], [-4.855, 2.781, 21.699], [-3.327, 0.324, 21.728], [-7.943, 2.936, 21.672]]}, "structure_relaxed_in_r2scan": {"lattice_angstrom": [[0.0, 5.098, 0.0], [-9.436, 0.0, 0.0], [3.721, 1.373, 40.316]], "species": ["Hf", "Hf", "Si", "Si", "Si", "Si", "Hf", "Hf", "N", "Hf", "Hf", "Hf", "Ga", "N", "N", "Ga", "N", "N", "N", "Al", "Al", "N", "Al", "Ga", "N", "N", "N", "Ga", "Ga", "N", "Al", "N", "N", "Al", "Al", "N", "N", "N", "Ga", "Ga", "Ga", "Al", "N", "Al", "N", "Al", "N", "Ga", "N", "Ga", "N", "Ga", "N", "Al", "N", "Al", "N", "Al", "N", "Ga", "N", "Ga", "N", "Ga", "N", "Al", "N", "Al", "N", "Al", "N", "Ga", "N", "Ga", "N", "Ga", "N", "Al", "N", "Al", "N", "Al", "N", "Ga", "N", "Ga", "N", "Ga", "N", "Al", "N", "Al", "N", "Al", "N", "Ga", "N", "Ga", "N", "Ga", "N", "Al", "Al", "Al", "N", "N", "N", "N", "N", "Ga", "Ga", "N", "Ga", "Al", "N", "Al", "Hf", "N", "N", "N", "Ga", "N", "N", "Hf", "Hf", "Hf", "Hf", "Hf", "Si", "Si", "Si", "Si", "Hf", "Hf", "Hf", "Hf", "Hf", "Hf", "Hf", "Hf", "Si", "Si", "Si", "Si", "Hf", "Hf", "Hf", "Hf", "Hf", "Hf"], "cartesian_positions_angstrom": [[-5.472, 1.517, -17.26], [-0.674, 4.095, -17.158], [-3.095, 0.254, -16.501], [-5.418, 4.064, -16.433], [-0.692, 1.579, -16.306], [-7.711, 2.826, -16.236], [-3.131, 2.808, -15.699], [-7.846, 0.237, -14.856], [-7.65, 3.13, -14.391], [-1.657, 0.179, -14.234], [-4.65, 0.32, -14.22], [-0.051, 2.744, -13.549], [-6.054, 2.625, -13.324], [-9.33, 0.654, -13.191], [-6.388, 0.606, -13.211], [-3.108, 2.688, -13.079], [-3.139, 0.601, -12.877], [-0.012, 3.238, -11.473], [-6.28, 3.222, -11.446], [-6.311, 5.122, -11.398], [-9.413, 5.149, -11.382], [-3.152, 3.218, -11.228], [-3.148, 5.098, -11.168], [-7.86, 2.559, -10.531], [-7.86, 0.6, -10.452], [-4.772, 0.588, -10.391], [-1.521, 0.595, -10.389], [-1.538, 2.55, -10.437], [-4.758, 2.543, -10.427], [-7.864, 3.213, -8.683], [-7.862, 5.113, -8.641], [-1.555, 3.216, -8.616], [-4.735, 3.214, -8.61], [-4.744, 5.106, -8.596], [-1.547, 5.109, -8.594], [-3.145, 0.583, -7.716], [-6.309, 0.588, -7.701], [-9.417, 0.589, -7.702], [-3.145, 2.549, -7.727], [-9.418, 2.549, -7.725], [-6.309, 2.548, -7.723], [-6.296, 0.009, -5.897], [-6.296, 3.212, -5.903], [-3.145, 0.009, -5.901], [-3.145, 3.211, -5.904], [-9.431, 0.009, -5.897], [-9.432, 3.212, -5.904], [-7.864, 2.55, -4.994], [-7.864, 0.584, -4.994], [-4.718, 2.55, -4.994], [-4.718, 0.584, -4.994], [-1.573, 2.55, -4.994], [-1.573, 0.584, -4.994], [-4.718, 0.012, -3.178], [-4.718, 3.217, -3.178], [-1.573, 0.012, -3.178], [-1.573, 3.217, -3.178], [-7.864, 0.012, -3.178], [-7.864, 3.217, -3.178], [-6.291, 2.55, -2.27], [-6.291, 0.584, -2.27], [-3.145, 2.55, -2.27], [-3.145, 0.584, -2.27], [-9.436, 2.55, -2.27], [-9.436, 0.584, -2.27], [-3.145, 0.012, -0.454], [-3.145, 3.217, -0.454], [-9.436, 0.012, -0.454], [-9.436, 3.217, -0.454], [-6.291, 0.012, -0.454], [-6.291, 3.217, -0.454], [-4.718, 2.55, 0.454], [-4.718, 0.584, 0.454], [-1.573, 2.55, 0.454], [-1.573, 0.584, 0.454], [-7.864, 2.55, 0.454], [-7.864, 0.584, 0.454], [-1.573, 0.012, 2.27], [-1.573, 3.217, 2.27], [-7.864, 0.012, 2.27], [-7.864, 3.217, 2.27], [-4.718, 0.012, 2.27], [-4.718, 3.217, 2.27], [-3.145, 2.55, 3.178], [-3.145, 0.584, 3.178], [-9.436, 2.55, 3.178], [-9.436, 0.584, 3.178], [-6.291, 2.55, 3.178], [-6.291, 0.584, 3.178], [-9.436, 0.012, 4.994], [-9.436, 3.217, 4.994], [-6.291, 0.012, 4.994], [-6.291, 3.217, 4.994], [-3.145, 0.012, 4.994], [-3.145, 3.217, 4.994], [-1.578, 2.555, 5.903], [-1.578, 0.594, 5.882], [-7.852, 2.552, 5.903], [-7.849, 0.593, 5.873], [-4.726, 2.558, 5.93], [-4.728, 0.588, 5.913], [-7.817, 5.107, 7.664], [-1.58, 5.117, 7.682], [-4.76, 5.112, 7.726], [-7.817, 3.22, 7.715], [-1.594, 3.223, 7.728], [-4.748, 3.218, 7.771], [-9.395, 0.615, 8.463], [-3.175, 0.603, 8.581], [-9.412, 2.559, 8.59], [-3.162, 2.583, 8.668], [-6.31, 0.589, 8.695], [-6.308, 2.565, 8.768], [-9.312, 5.1, 10.189], [-9.355, 3.252, 10.341], [-6.384, 5.128, 10.534], [-3.223, 0.114, 10.623], [-3.204, 3.118, 10.57], [-6.318, 3.223, 10.604], [-1.368, 0.691, 11.051], [-1.427, 2.718, 11.467], [-7.952, 0.456, 11.51], [-4.979, 0.616, 11.641], [-7.973, 2.953, 12.041], [-4.852, 2.748, 12.046], [-0.34, 0.366, 12.815], [-6.428, 0.395, 13.511], [-1.602, 2.93, 14.166], [-6.402, 2.946, 14.461], [-4.091, 4.196, 14.594], [-8.601, 1.774, 14.699], [-1.921, 0.352, 14.84], [-8.719, 4.282, 15.535], [-4.165, 1.677, 15.542], [-7.153, 1.612, 16.996], [-2.542, 4.101, 17.049], [-0.884, 1.719, 17.002], [-5.648, 4.243, 16.953], [-8.759, 4.221, 18.452], [-4.092, 1.638, 18.459], [-1.728, 0.373, 19.301], [-6.408, 2.946, 19.314], [-8.755, 1.675, 19.325], [-4.098, 4.188, 19.348], [-1.727, 2.924, 20.174], [-6.407, 0.394, 20.219], [-0.146, 0.304, 21.58], [-4.858, 2.882, 21.687], [-3.304, 0.417, 21.67], [-7.964, 3.006, 21.629]]}}], "notes_on_the_results": {"notes": ["in cell 3 one or more of the contact's atoms have at least four N neighbours, as in their nitride, which the mixed layer's thickness can miss; the barrier is that of this reacted interface", "in cells 2 and 3 the two interfaces together hold much more N than the semiconductor's formula gives, as the search could add and remove atoms; a real contact with less N to draw on could have another barrier", "in 1 of its 3 cells the two crystals have mixed, so the interface isn't abrupt: the barrier there is that of the mixed layer found, and not of the contact's own crystal and face, and the interface energy includes the heat of that reaction, as far as this thin cell and short search let it go", "the search could add or remove atoms at the chemical potentials given, as if from a reservoir, and the interface energy includes what that gained; had the two crystals been their only source, with pure elements left over or the alloy's proportions shifted, the same cells would give 0.80 J/m², or less if those elements reacted in turn"]}, "run_times": ["structure search with the learned potential PET-MAD, 5 runs (97 to 150 atoms): 534 to 744 s each on 16 vCPUs (AMD EPYC).", "r²SCAN relaxation in our DFT code, 3 runs (144 to 150 atoms): 380 to 1,181 s each on 16 vCPUs (Intel Xeon).", "r²SCAN single point in our DFT code (150 atoms): 2,221 s on 16 vCPUs (Intel Xeon).", "r²SCAN single point in our DFT code, 2 runs (144 to 150 atoms): 363 to 457 s each on 16 vCPUs (Intel Xeon)."]}